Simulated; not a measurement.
{"formula": "Tm3Sb", "space_group": "P4_2/n", "property": "Bader charges", "method": {"name": "r²SCAN+rVV10, with Bader's analysis of the density", "program": "our DFT code", "known_error": "In our tests on ten compounds of lanthanides with 4f in the core, our DFT code's charge on the lanthanide was 0.03 to 0.08 e higher than VASP's, and no other element's differed by more."}, "notes": ["Sites are numbered by element in the order of the structure's list, and are given only where an element's atoms differ by 0.05 e or more.", "A Bader charge is not an oxidation state: in a salt it's usually smaller, and in an alloy it also counts how the atoms share the space.", "Our own script averages the atoms' charges, and gives any maximum of the density on a bond between two like atoms of a non-metal or metalloid to those atoms.", "Electrons between the atoms, as in an electride, count as an atom's unless the density has a maximum there.", "The values leave out spin–orbit coupling.", "The remaining notes are on the crystal's structure and ground state.", "Tm is calculated as trivalent, with its 4f electrons held in the core, so their moment and levels are left out. Its PAW file is pslibrary's, regenerated with an added f projector that was set by agreement with VASP.", "The ground state's values with spin–orbit coupling are our DFT code's without it, plus the changes that VASP finds in r²SCAN, since our DFT code can't add it with our PAW files that hold 4f electrons in the core."], "caution": "The crystal's structure or ground state is in some doubt; see the notes after the results.", "values": {"mean_charges_e": {"Tm": 0.73, "Sb": -2.18}, "charges_of_unlike_sites_e": {"Tm1": 0.53, "Tm2": 1.01, "Tm3": 0.64}, "mean_basin_volumes_Å3": {"Tm": 24.3, "Sb": 38.1}}, "structure": {"origin_choice": 2, "cell": {"a": 12.103, "c": 6.058}, "sites": [["Tm", "8g", 0.0343, 0.5731, 0.2345], ["Tm", "8g", 0.1046, 0.2199, 0.0376], ["Tm", "8g", 0.1413, 0.6661, 0.7127], ["Sb", "8g", 0.0504, 0.2084, 0.5419]], "relaxed_in": "r²SCAN+rVV10", "starting_structure": "a measured one from the Crystallography Open Database"}, "ground_state": {"method": "r²SCAN+rVV10", "program": "our DFT code", "energy_above_hull_meV_per_atom": null, "magnetic_order_without_4f_moments": "ferromagnetic", "kind_of_order_is_decided_in_this_method": false}, "notes_on_the_results": {"notes": ["The remaining notes are on the crystal's structure and ground state.", "The magnetic order is undecided, since a rougher run with opposed spins, which are slight within the atomic spheres, ended near or below parallel spins and wasn't followed up. DFT often gives a metal weak moments, outside its 4f shells, that the real one lacks, so this one's may not be real. In the real crystal, ordered 4f spins can induce such weak moments, and set their order.", "Its lanthanide's own metal may have a lower magnetic order or stacking than we have counted, which could raise the energy above the hull slightly."]}, "run_times": {"this_property": ["Our DFT code, r²SCAN+rVV10 single point with Bader charges (32 atoms, 108 k-points, spin-polarised): 2.8 min on 16 vCPUs (AMD EPYC)."]}}